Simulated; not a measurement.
{"film": "Co", "face": "Co(0001)", "precursor": "Co(acac)2", "co_reactants": ["H2O"], "abbreviations": {"Hacac": "acetylacetone (enol), C5H8O2", "acac": "acetylacetonate, C5H7O2"}, "about": "A calculated cycle of thermal atomic layer deposition (ALD), in growth on one face of the film itself, so it says nothing of nucleation on another material. Its values are calculated, and use a measurement only where they say so. The precursor and the process may never have been tried, and volatility wasn't calculated. * marks an adsorbed species, (g) a gas and (s) a solid. Formulas show which atoms are joined, and no multiple bonds.", "caveat": "In rev-vdW-DF2's tests of this slab with Cl, CO and an adatom, a finer k-mesh than the energies' moved an energy of adsorption by up to 0.02 eV (1.2%), a wider cell (where the site was the same) by 0.01 eV (0.7%), and more held layers by 0.02 eV (0.9%), where the percentages are of those energies' mean size. r²SCAN+rVV10 makes the clean slab a stronger magnet than rev-vdW-DF2 does (1.80 μB an atom against 1.67), and can stand apart on it: counted from CH₄ and H₂, it puts a C atom 0.67 eV higher, against at most 0.13 on the pure metals without spin.", "series": ["Thermal ALD on Co(0001) with H2O, in which the metal's precursor changes", "Thermal ALD on Co(0001) from Co(acac)2, in which the co-reactant changes", "Thermal ALD from Co(acac)2 and H2O, in which the film or its face changes"], "conditions": "Co(acac)2 at 10 Pa for 2 s, then H2O at 100 Pa for 10 s, each followed by 5 s in vacuum.", "method": {"slab": "The slab was cut from the crystal at rev-vdW-DF2's lattice (a = 2.478, c = 4.003 Å), and is 6.0 Å thick, with its lowest 50% of atoms held. It's a magnet in rev-vdW-DF2, with up to 1.7 μB on an atom, and the learned potentials that proposed its structures take no spin.", "dft": "Plane-wave PAW DFT in our DFT code. Each adsorbed fragment and each step was calculated alone on a slab about 11 to 14 Å wide. Learned potentials proposed poses and paths, and rev-vdW-DF2 gave the structures and the adsorbates' harmonic vibrations. r²SCAN+rVV10, optB88-vdW and RPBE are single points on those. optB88-vdW is close kin to rev-vdW-DF2, so their agreement shows little. RPBE has no dispersion, and can leave a molecule unbound on those structures, which acts as a false barrier to its landing, so its kinetics means little for bulky precursors.", "network": "The steps were listed by rule: the loss of each ligand, the scissions of small fragments, chosen transfers of H and of ligands, and the ways to volatile products. A step outside that list may be faster. A metal complex or silane that any of our cycles doses is taken only in the pose in which it lands, even where a step makes it on the face. Some have a form that is lower by 0.2 to about 2 eV, so such a step can be far too slow. A larger ligand breaks down only by the one or two routes that a rough search with the learned potential PET-MAD found easiest, and takes H in one order. That choice matters: for one Ru precursor, adding other cycles' carbon fragments cut the growth 7 to 600 times, and the precursor's own deposition thousands of times.", "rates": "Harmonic transition-state theory, on the adsorbates' own modes less a saddle's lowest, with those under 50 cm⁻¹ raised to that, and ideal gases with their full entropy. There's no tunnelling, and equivalent paths count once. Diffusion and a molecule's landing in its adsorbed state are assumed to have no barrier. An atom joins or leaves a solid, with no barrier, as a bare adatom. On a flat face a lone one usually lies well above the solid, so the last ligand may leave more easily at a real step or island. A metal atom can also do so with one of the face's O, as at a kink, and in a further run with one halogen. Either can give etching, which may or may not be real. Where DFT's layers of a compound film's own elements, or of Al or Zn, gather into islands, atoms also pass straight between those and the solids, which can speed etching as well as growth, though a step's values are a lone adatom's. Other atoms first have to leave theirs.", "simulation": "Our own mean-field rate equations, with 15 sites a nm² and nothing fitted to measurements, ran from the clean face for up to 100 cycles. Residues can go on building up for thousands, so even a growth that isn't marked as still changing may later fall, or stop. By-products never return, one with a metal, Si or B but no C or H leaves no faster than its vapour pressure in that functional allows (where it isn't also a reactant, and the calculated solids and 100 Pa of O2 can make it up; RPBE's is often many powers of ten above the others', and can give false etching), and the face keeps its structure. In a cycle, residues stay on top and block the face, and a solid that their chemical potentials favour is only noted. The precursor was also run by itself, on the steps that all its cycles on this face share, and once more with its metal's carbides, nitrides, oxides and phosphides free to grow and one atomic layer of the film within reach. Any carbon of its own can also become graphite, with no barrier, in a third such run, and in no other. In those three its own O, and its N except on a nitride, are crowded as its other fragments are. No other solid has a surface of its own, so the model can miss the growth of an oxide that ends a real window. The cycles ended sooner only where they repeated exactly, or were very slow to integrate. Any others are marked as still changing if their deposit varied by over 5% plus 0.005 atoms a nm² in the last 30, unless they swing. A swing's mean can depend on the time steps. Bare foreign adatoms that are under 1e-20 a site name no solid, unless the face also holds islands of them, or bare carbon chains.", "crowding": "A fragment's binding weakens as in DFT's layers of it, or of one with the same two or more atoms other than H, and steeply beyond the densest, which a small cell can make too sharp for a large ligand. Any other, and NH3, is raised by the layer's spreading pressure times its van der Waals footprint, and if it's volatile by at most its binding. Any attraction in DFT's layers is left out, unless single atoms gather into islands. A gas with a calculated vapour pressure counts as volatile above 1e-4 Pa, a sharp switch that can itself start or stop the growth. Only this cycle's own layers lend their curves, so another cycle on this face may crowd the same fragment differently. A molecule that may lie on top of the layer takes almost no room, so one that evaporates slowly can pile up past a layer. A metal complex's saddle is raised as its reactants are, and any other by the mean of its two sides. There are no hydrogen bonds between unlike species, so NH3 and H2O are hindered too much. In 5678 of our rev-vdW-DF2 calculations of a fragment or a saddle in a layer of another, made after this rule was chosen, the mean rise was 0.52 eV, and 0.80 eV by this rule, whose mean error was 0.50 eV (77% of the rises' mean size). 40% of those layers were of O, CO, Cl or F, and 75% on pure metals. A full layer can jam, since a step's products need their whole size in it, which can give a false lack of growth. Growth can be very sensitive to those sizes: making one residue 7% smaller cut one cycle's a hundredfold, and giving fragments that differ only in H their own sizes, in place of one, moved some onsets by over 200 K, in several functionals alike. The model also assumes that H crowds only H, that bare metal atoms crowd only each other, that a co-reactant's own O, N, halogen, Si, B, Al or Zn species crowd only each other (but for O beside a halide or oxide precursor), and that all the rest crowd each other. In DFT's layers those groups do crowd each other. The assumption stands in for a real layer's defects and for reactions on top of it, so the groups' amounts can add up to more than a real face holds. One further run has a single group. Where a layer was calculated in two cells, and its lone fragment binds more strongly in the wider one than in the narrower, that gain is left out, as is any smaller repulsion."}, "checks_against_measurements": ["This model missed our pass mark against published processes (70% of each outcome right, and temperatures within 50 K, better than guessing their median and 75% in order). So did an earlier version, whose cases guided its changes. It ran at its own doses, on flat faces, and is fitted to no case, but wasn't built blind to any. Growth counted, self-limited or not, at any temperature that the paper tried, unless one foreign solid stayed favoured. The figures are rev-vdW-DF2's. Its new cases are too few for a pass. Of 6 processes that grew the metal, it grew it in 3, but all of those are just old cases with one more dose. In 6 that grew an oxide or a nitride, it grew no metal, but nothing else either. For 7 precursors, its temperatures of decomposition were a mean 219 K from the published ones (42% of the absolute temperature; +162 K with its sign), or 120 K (23%; +40 K) if their carbon can become graphite, against 85 K for guessing their median. Many of the published ones are only upper bounds, and one is disputed. On the old cases, which are no test of the changes, it grew the metal in 19 of the 24 that did (RPBE in 4, and rev-vdW-DF2 in 2 if every adsorbate crowds every other), and wrongly in 3 of the 11 that didn't. It was off by 78 K (16%; +58 K) in 18 lowest reported temperatures of growth, against 47 K for guessing, and by 267 K (50%; +255 K) in 8 of decomposition, or 126 K (24%; +37 K) with graphite, against 86 K. Temperatures outside 50 to 650 °C count as those ends, and without graphite 9 of the 15 precursors didn't decompose below 650 °C. Most of the processes that grew the metal burn the ligands of Ru, Rh or Ir, and none confirms the model's growth from a chloride, or of a silicide or an aluminide.", "The model also missed our pass mark on published processes for Co, Cu, Ni, Pt, W and four nitrides, with no silicide or aluminide among them. They were listed beforehand, but the model was then changed after runs on closely related cycles, and a few weren't calculated. In rev-vdW-DF2 it grew the metal in 13 of 15 that did (7 if every adsorbate crowds every other, and 4 in RPBE), though two of those were only a Cu precursor's own decomposition. The count stayed at 13 until more of nitrogen's steps were added, which made it 14, but that came after these results had been seen, so the gain is no test. It grew the metal in just 2 of 12 more that had been set aside as poorer tests. It grew a conducting nitride in 2 of 10 that did, and only from 450 °C. Of 28 that gave an oxide, another nitride or nothing, it wrongly grew the conductor in 11 (4 with that crowding), and nothing in 14. With O₂ or O₃ as the only co-reactant, all 12 processes of Co, Cu, Ni and W really gave oxides, but it gave the metal in 7. It was off by a mean 122 K (23% of the absolute temperature; +89 K with its sign) in 11 lowest reported temperatures of growth, most of all on the nitrides, against 79 K for guessing their median. In 11 temperatures of decomposition, many only bounds and none on Cu or Ni, it was off by 264 K (51%; +264 K), or 135 K (26%; +84 K) with graphite, against 66 K. Those figures count as 650 °C the 2 that didn't grow below that, and the 7 that didn't decompose (1 with graphite).", "Against the tabulated enthalpies of 26 whole reactions of 12 precursors (halides, carbonyls and RuO₄), for each molecule of precursor, the mean absolute error was 1.57 eV (47% of the mean size) in rev-vdW-DF2, 1.59 (47%) in r²SCAN+rVV10, 1.94 (57%) in optB88-vdW and 1.76 (52%) in RPBE. Every one was too far uphill in every method, so the methods' spread doesn't show this error. VASP repeated three of them in all but RPBE, and was a further 0.05 to 0.36 eV uphill (2% to 13% of the error). In rev-vdW-DF2, 93 differences between them of over 0.3 eV (5.1 on average) were 15% off, and 95% had the right sign. So rev-vdW-DF2 missed our pass mark (0.5 eV and 15%). For 3 that burn two precursors' ligands, the mean absolute error was 5.53 eV (8.9% of the mean size) in rev-vdW-DF2, 4.46 (7.1%) in r²SCAN+rVV10, 5.67 (9.1%) in optB88-vdW and 4.88 (7.8%) in RPBE. So rev-vdW-DF2 missed our pass mark (the same).", "Against 15 barriers of small molecules on Ru, Rh, Ir and NiAl, derived from measurements (three are those of functionals that match molecular beams, one of them RPBE), the mean absolute error was 0.41 eV (46% of the mean size) in rev-vdW-DF2, 0.50 (55%) in r²SCAN+rVV10, 0.35 (39%) in optB88-vdW and 0.16 (18%) in RPBE. On average rev-vdW-DF2 put the 7 from the gas 0.56 eV (77%) too low, the 5 splittings on the surface 0.29 eV (31%) too low and the 3 recombinations 0.28 eV (22%) too high. In rev-vdW-DF2, 29 differences between them of over 0.2 eV (0.87 on average) were 58% off, and 86% had the right sign. So rev-vdW-DF2 missed our pass mark (0.2 eV and 25%, with differences under 50% off and 85% right in sign). RPBE met it. Trends between faces are barely tested. No measured case had a halogen, a precursor or a large ligand, or was on Mo or a silicide.", "Against 9 binding energies of H, O and small molecules on Ru, Rh and Ir, derived from measurements, the mean absolute error was 0.33 eV (29% of the mean size) in rev-vdW-DF2, 0.49 (43%) in r²SCAN+rVV10, 0.33 (29%) in optB88-vdW and 0.29 (25%) in RPBE. In rev-vdW-DF2, all of them were too strong. RPBE's error is mostly that of NH₃ and two alkanes, which it binds too weakly or not at all. In rev-vdW-DF2, 7 differences between them of over 0.2 eV (0.61 on average) were 25% off, and 100% had the right sign. So rev-vdW-DF2 missed our pass mark (0.2 eV and 25%, with differences under 50% off and 85% right in sign). Trends between faces are barely tested. No measured case had a halogen, a precursor or a large ligand, or was on Mo or a compound."], "this_network": {"fragments": 59, "steps": {"with a saddle": 79, "with no saddle on their lowest proposed path": 3, "with an estimated top": 4}, "layers": 11}, "how_steps_are_given": "Each functional's list is the reaction energy and the barrier (electronic, in eV), and log10 of the rate constant per second at 200, 300 and 400 °C. All are for the bare face, and count from reactants that lie apart, so crowding changes them. A rate is the constant times each reactant's coverage, and a landing's is for one site at its dose's pressure. The bonds and the prefactor are rev-vdW-DF2's, and the prefactor goes with the electronic barrier at 300 °C. The lists of fastest steps rank only scissions, chosen transfers and desorption, and not additions or most other reverse steps, which may be faster.", "cycle": {"simulation": "rev-vdW-DF2's at 325 °C", "outcome": "self-limited growth", "its last cycle's balance for each Co atom, to two figures, without traces but with side reactions, which an endless supply of gas can make huge": "Co(acac)2(g) + 14 H2O(g) → Co(s) + 8.2 CO2(g) + 1.8 CO(g) + 21 H2(g)", "route": "One closed route along that cycle's net flows, for one unit of Co. Others run beside it, so its net reaction needn't be the balance.", "net": {"reaction": "Co(acac)2(g) + 16 H2O(g) → Co(s) + 10 CO2(g) + 23 H2(g)", "electronic energy, and free energy at 200, 300 and 400 °C with each gas at 1 bar, in eV": {"rev-vdW-DF2": [8.45, -4.22, -5.98, -7.81], "r²SCAN+rVV10": [10.87, -1.79, -3.56, -5.39], "optB88-vdW": [7.76, -4.91, -6.67, -8.5], "RPBE": [7.13, -5.53, -7.3, -9.13]}, "agreement": "The functionals agree on the sign at 300 °C, where they differ by up to 3.74 eV, or 64% of its mean size.", "by_other_methods": {"about": "Enthalpy at 298 K, partly from measurement. The gases and the solid's free atoms are in each method, in Gaussians, with rev-vdW-DF2's vibrations. The atoms condense by their elements' measured enthalpies of sublimation (CRC Handbook, 2000), and a compound forms from its elements in rev-vdW-DF2. It has no spin–orbit coupling, whose lowering of a heavy atom would put deposition further downhill. No rate or simulation uses it. Against the tabulated enthalpies of 12 reductions of gaseous halides and oxides by H₂, the mean absolute error was 0.46 eV (20% of the mean size) in ωB97M-V, 0.55 (23%) in ωB97M(2) and 0.35 (15%) in CCSD(T). So ωB97M-V missed our pass mark (0.5 eV and 15%). On the 26 reactions by which the slabs' methods were checked, the mean absolute error was 0.72 eV (21% of the mean size) in ωB97M-V, 0.85 (25%) in ωB97M(2) and 0.32 (9.4%) in CCSD(T). On the 3 that burn ligands, the mean absolute error was 1.68 eV (2.7% of the mean size) in ωB97M-V, 1.68 (2.7%) in ωB97M(2) and 0.32 (2.1%) in CCSD(T) (on the 1 that gave a value). No scored case had Rh or Ir. The double hybrid ωB97M(2) can break down on Ni and Co complexes: it gives 4.0 eV for Ni(CO)4 → Ni + 4 CO, over twice CCSD(T)'s 1.9. No scored case had Co.", "enthalpy_at_25_°C_eV": {"ωB97M-V": 7.81, "ωB97M(2)": 7.18}}}, "doses": [{"dose": "Co(acac)2", "sum": "Co(acac)2(g) + 4 O* → Co(s) + 4 CO2(g) + 7 H2(g) + 6 C*", "steps": [{"step": "Co(acac)2(g) → Co(acac)2*", "rev-vdW-DF2": [-2.58, 0.0, 3.7, 3.7, 3.6], "r²SCAN+rVV10": [-2.63, 0.0, 3.7, 3.7, 3.6], "optB88-vdW": [-2.51, 0.0, 3.7, 3.7, 3.6], "RPBE": [1.26, 1.26, -17.5, -15.1, -13.5]}, {"step": "Co(acac)2* → Co(CH3C(O)CHC(CH2)O)(acac)* + H*", "rev-vdW-DF2": [-0.37, 0.32, 10.5, 10.9, 11.2], "r²SCAN+rVV10": [-0.37, 0.38, 9.9, 10.4, 10.7], "optB88-vdW": [-0.29, 0.43, 9.4, 10.0, 10.4], "RPBE": [-0.11, 0.6, 7.6, 8.5, 9.1], "bonds_at_the_saddle": "C–H 1.46 Å", "log10_prefactor": 13.7}, {"step": "Co(CH3C(O)CHC(CH2)O)(acac)* → Co(acac)* + CH3C(O)CHC(CH2)O*", "note": "Its lowest proposed path only rose, with no saddle, so the barrier is a lower bound for that path.", "rev-vdW-DF2": [0.42, 0.75, 6.0, 7.2, 8.1], "r²SCAN+rVV10": [0.27, 0.29, 10.9, 11.3, 11.6], "optB88-vdW": [0.57, 0.84, 5.0, 6.5, 7.5], "RPBE": [0.26, 0.73, 6.1, 7.4, 8.2], "log10_prefactor": 13.8}, {"step": "Co(acac)* → Co(CH3C(O)CHC(CH2)O)* + H*", "rev-vdW-DF2": [-0.4, 0.44, 9.1, 9.8, 10.3], "r²SCAN+rVV10": [-0.47, 0.38, 9.8, 10.4, 10.8], "optB88-vdW": [-0.26, 0.45, 9.0, 9.7, 10.2], "RPBE": [-0.11, 0.32, 10.4, 10.9, 11.2], "bonds_at_the_saddle": "C–H 1.44 Å", "log10_prefactor": 13.7}, {"step": "Co(CH3C(O)CHC(CH2)O)* → Co* + CH3C(O)CHC(CH2)O*", "rev-vdW-DF2": [0.38, 0.68, 4.9, 6.2, 7.1], "r²SCAN+rVV10": [0.38, 0.38, 8.3, 9.0, 9.5], "optB88-vdW": [0.34, 0.62, 5.5, 6.7, 7.5], "RPBE": [0.35, 0.68, 4.8, 6.1, 7.0], "bonds_at_the_saddle": "Co–O 2.65 Å", "log10_prefactor": 12.1}, {"step": "CH3C(O)CHC(CH2)O* → CH2C(O)CHC(CH2)O* + H*", "times": "2", "rev-vdW-DF2": [-0.13, 0.78, 6.0, 7.2, 8.1], "r²SCAN+rVV10": [-0.29, 0.96, 4.1, 5.7, 6.8], "optB88-vdW": [-0.01, 0.84, 5.4, 6.7, 7.7], "RPBE": [0.14, 0.9, 4.7, 6.2, 7.2], "bonds_at_the_saddle": "C–H 1.51 Å", "log10_prefactor": 14.1}, {"step": "CH2C(O)CHC(CH2)O* → CH2C(O)CHC(CH)O* + H*", "times": "2", "rev-vdW-DF2": [0.21, 0.79, 6.2, 7.5, 8.4], "r²SCAN+rVV10": [0.13, 0.98, 4.2, 5.8, 7.0], "optB88-vdW": [0.27, 0.86, 5.5, 6.9, 7.8], "RPBE": [0.32, 0.91, 4.9, 6.4, 7.5], "bonds_at_the_saddle": "C–H 1.76 Å", "log10_prefactor": 14.5}, {"step": "CH2C(O)CHC(CH)O* → CH2C(O)CHC(C)O* + H*", "times": "2", "rev-vdW-DF2": [0.07, 0.61, 7.7, 8.7, 9.4], "r²SCAN+rVV10": [0.25, 0.79, 5.8, 7.1, 8.0], "optB88-vdW": [0.12, 0.66, 7.1, 8.2, 9.0], "RPBE": [0.15, 0.7, 6.7, 7.8, 8.7], "bonds_at_the_saddle": "C–H 1.65 Å", "log10_prefactor": 14.0}, {"step": "CH2C(O)CHC(C)O* → CC(O)CHCO* + CH2*", "times": "2", "rev-vdW-DF2": [0.73, 0.98, 3.9, 5.6, 6.8], "r²SCAN+rVV10": [1.36, 1.36, -0.2, 2.2, 3.9], "optB88-vdW": [0.77, 1.02, 3.5, 5.2, 6.5], "RPBE": [0.57, 1.0, 3.7, 5.4, 6.6], "bonds_at_the_saddle": "C–C 2.04 Å", "log10_prefactor": 14.2}, {"step": "CC(O)CHCO* → OCCHCO* + C*", "times": "2", "rev-vdW-DF2": [-0.1, 0.62, 6.8, 7.9, 8.6], "r²SCAN+rVV10": [0.21, 0.81, 4.8, 6.2, 7.2], "optB88-vdW": [-0.12, 0.62, 6.8, 7.9, 8.6], "RPBE": [0.04, 0.74, 5.5, 6.8, 7.7], "bonds_at_the_saddle": "C–C 1.92 Å", "log10_prefactor": 13.3}, {"step": "OCCHCO* → CHCO* + CO*", "times": "2", "rev-vdW-DF2": [-0.78, 0.45, 9.2, 10.0, 10.6], "r²SCAN+rVV10": [-0.72, 0.51, 8.6, 9.5, 10.1], "optB88-vdW": [-0.73, 0.47, 8.9, 9.8, 10.4], "RPBE": [-0.91, 0.27, 11.1, 11.5, 11.9], "bonds_at_the_saddle": "C–C 1.73 Å", "log10_prefactor": 13.9}, {"step": "CHCO* → CO* + CH*", "times": "2", "rev-vdW-DF2": [-0.47, 0.44, 8.9, 9.7, 10.2], "r²SCAN+rVV10": [-0.01, 0.66, 6.5, 7.7, 8.5], "optB88-vdW": [-0.53, 0.42, 9.1, 9.8, 10.3], "RPBE": [-0.51, 0.37, 9.6, 10.3, 10.7], "bonds_at_the_saddle": "C–C 1.76 Å", "log10_prefactor": 13.5}, {"step": "CO* + O* → CO2*", "times": "4", "rev-vdW-DF2": [1.2, 1.43, -2.2, 0.5, 2.4], "r²SCAN+rVV10": [1.07, 1.16, 0.7, 2.8, 4.4], "optB88-vdW": [1.15, 1.41, -2.0, 0.6, 2.5], "RPBE": [0.49, 1.3, -0.8, 1.6, 3.3], "bonds_at_the_saddle": "O–C 1.59 Å", "log10_prefactor": 13.0}, {"step": "CO2* → CO2(g)", "times": "4", "rev-vdW-DF2": [0.16, 0.16, 12.5, 12.6, 12.7], "r²SCAN+rVV10": [0.23, 0.23, 11.7, 12.0, 12.1], "optB88-vdW": [0.21, 0.21, 11.9, 12.1, 12.3], "RPBE": [-0.07, 0.0, 13.0, 13.1, 13.1], "log10_prefactor": 14.0}, {"step": "CH2* → CH* + H*", "times": "2", "rev-vdW-DF2": [-0.38, 0.19, 11.6, 11.9, 12.1], "r²SCAN+rVV10": [-0.24, 0.37, 9.7, 10.3, 10.7], "optB88-vdW": [-0.37, 0.22, 11.3, 11.6, 11.8], "RPBE": [-0.31, 0.25, 11.0, 11.4, 11.6], "bonds_at_the_saddle": "C–H 1.58 Å", "log10_prefactor": 13.5}, {"step": "CH* → C* + H*", "times": "4", "rev-vdW-DF2": [0.28, 1.03, 3.3, 5.1, 6.3], "r²SCAN+rVV10": [0.4, 1.22, 1.3, 3.4, 4.9], "optB88-vdW": [0.33, 1.09, 2.7, 4.5, 5.9], "RPBE": [0.44, 1.2, 1.6, 3.6, 5.1], "bonds_at_the_saddle": "C–H 1.66 Å", "log10_prefactor": 14.2}, {"step": "2 H* → H2*, with no saddle by assumption", "times": "7", "note": "Many starts of H2* fell apart as they relaxed on the learned potential PET-MAD, so the simulation lets it split and rejoin with no saddle, beside any path that has one. DFT didn't test that.", "reaction_energy_eV": {"rev-vdW-DF2": 0.81, "r²SCAN+rVV10": 0.94, "optB88-vdW": 0.78, "RPBE": 0.78}}, {"step": "H2* → H2(g)", "times": "7", "rev-vdW-DF2": [0.29, 0.29, 11.6, 12.0, 12.3], "r²SCAN+rVV10": [0.34, 0.34, 11.0, 11.6, 11.9], "optB88-vdW": [0.22, 0.22, 12.4, 12.7, 12.9], "RPBE": [0.02, 0.02, 13.0, 13.1, 13.1], "log10_prefactor": 14.6}, {"step": "Co* → Co(s)", "reaction_energy_eV": {"rev-vdW-DF2": -1.03, "r²SCAN+rVV10": -0.95, "optB88-vdW": -0.98, "RPBE": -0.94}}]}, {"dose": "H2O", "sum": "16 H2O(g) + 6 C* → 6 CO2(g) + 16 H2(g) + 4 O*", "steps": [{"step": "H2O(g) → H2O*", "times": "16", "rev-vdW-DF2": [-0.44, 0.0, 5.3, 5.2, 5.2], "r²SCAN+rVV10": [-0.55, 0.0, 5.3, 5.2, 5.2], "optB88-vdW": [-0.45, 0.0, 5.3, 5.2, 5.2], "RPBE": [-0.05, 0.0, 3.3, 3.5, 3.6]}, {"step": "CO2* → CO2(g)", "times": "6", "values": "as above"}, {"step": "H2* → H2(g)", "times": "16", "values": "as above"}, {"step": "H2O* + O* → 2 OH*", "times": "16", "rev-vdW-DF2": [-0.37, 0.29, 10.0, 10.3, 10.6], "r²SCAN+rVV10": [-0.84, 0.11, 11.9, 11.9, 11.9], "optB88-vdW": [-0.37, 0.28, 10.1, 10.4, 10.6], "RPBE": [-0.16, 0.4, 8.8, 9.4, 9.7], "bonds_at_the_saddle": "O–H 1.42 Å, H–O 1.09 Å", "log10_prefactor": 12.9}, {"step": "OH* → H* + O*", "times": "32", "rev-vdW-DF2": [-0.31, 1.0, 4.2, 5.7, 6.8], "r²SCAN+rVV10": [-0.12, 1.14, 2.7, 4.5, 5.8], "optB88-vdW": [-0.29, 1.06, 3.6, 5.2, 6.4], "RPBE": [-0.24, 1.03, 3.9, 5.5, 6.6], "bonds_at_the_saddle": "O–H 1.31 Å", "log10_prefactor": 14.6}, {"step": "C* + O* → CO*", "times": "6", "rev-vdW-DF2": [-0.54, 1.74, -5.0, -1.8, 0.5], "r²SCAN+rVV10": [-0.79, 1.6, -3.5, -0.6, 1.5], "optB88-vdW": [-0.55, 1.76, -5.2, -1.9, 0.4], "RPBE": [-0.97, 1.66, -4.1, -1.0, 1.1], "bonds_at_the_saddle": "C–O 1.80 Å", "log10_prefactor": 13.5}, {"step": "CO* + O* → CO2*", "times": "6", "values": "as above"}, {"step": "2 H* → H2*, with no saddle by assumption", "times": "16", "values": "as above"}]}]}, "competing_reactions": {"fastest_steps_of_each_reactant_and_ligand": {"Co(acac)2*": [{"step": "Co(acac)2* → Co(CH3C(O)CHC(CH2)O)(acac)* + H*", "values": "as above"}, {"step": "Co(acac)2* → Co(acac)* + acac*", "note": "Its top isn't a converged saddle, but is held where a learned potential's was.", "rev-vdW-DF2": [0.16, 0.1, 2.2, 3.7], "r²SCAN+rVV10": [-0.04, 0.97, 2.6, 4.3, 5.5], "optB88-vdW": [0.28, 1.38, -1.8, 0.7, 2.4], "RPBE": [0.0, 1.44, -2.4, 0.2, 2.0], "log10_prefactor": 12.8}, {"step": "Co(acac)2* + H* → Co(acac)* + Hacac*", "note": "Its top isn't a converged saddle, but is held where a learned potential's was.", "rev-vdW-DF2": [0.85, -3.3, -0.1, 2.2], "r²SCAN+rVV10": [0.94, 1.54, -2.3, 0.8, 2.9], "optB88-vdW": [0.96, 1.66, -3.6, -0.4, 1.9], "RPBE": [0.6, 1.37, -0.5, 2.2, 4.1], "log10_prefactor": 14.3}, {"step": "Co(acac)2* → Co(acac)2(g)", "rev-vdW-DF2": [2.58, 2.58, -6.7, -1.8, 1.6], "r²SCAN+rVV10": [2.63, 2.63, -7.2, -2.3, 1.2], "optB88-vdW": [2.51, 2.51, -6.0, -1.3, 2.0], "RPBE": [-1.26, 0.0, 13.0, 13.1, 13.1], "log10_prefactor": 20.8}], "H2O*": [{"step": "H2O* → H2O(g)", "rev-vdW-DF2": [0.44, 0.44, 10.8, 11.4, 11.8], "r²SCAN+rVV10": [0.55, 0.55, 9.6, 10.4, 11.0], "optB88-vdW": [0.45, 0.45, 10.7, 11.3, 11.7], "RPBE": [0.05, 0.05, 13.0, 13.1, 13.1], "log10_prefactor": 15.3}, {"step": "H2O* + O* → 2 OH*", "values": "as above"}, {"step": "acac* + H2O* → Hacac* + OH*", "rev-vdW-DF2": [0.01, 0.3, 9.6, 9.9, 10.2], "r²SCAN+rVV10": [0.01, 0.62, 6.2, 7.1, 7.8], "optB88-vdW": [0.02, 0.28, 9.8, 10.1, 10.3], "RPBE": [0.2, 0.52, 7.2, 8.0, 8.6], "bonds_at_the_saddle": "O–H 1.29 Å, O–H 1.15 Å", "log10_prefactor": 12.6}], "acac*": [{"step": "acac* + H2O* → Hacac* + OH*", "values": "as above"}, {"step": "acac* → CH3C(O)CHC(CH2)O* + H*", "rev-vdW-DF2": [-0.12, 0.85, 5.8, 7.1, 8.1], "r²SCAN+rVV10": [-0.06, 0.93, 4.9, 6.4, 7.5], "optB88-vdW": [0.0, 0.94, 4.8, 6.3, 7.4], "RPBE": [0.15, 1.02, 3.9, 5.6, 6.8], "bonds_at_the_saddle": "C–H 1.54 Å", "log10_prefactor": 14.6}]}, "the_precursor_alone": {"about": "One dose and purge of the precursor on the clean face at 400 °C, in rev-vdW-DF2's simulation.", "gases_given_off_less_taken_up_per_nm2": {"H2(g)": 16, "CO(g)": 9.0, "Co(acac)2(g)": -2.3, "CO2(g)": 0.14}, "left_on_each_nm2": {"C*": 14}, "one_of_its_routes": "Co(acac)2(g) → Co(s) + 4 CO(g) + 7 H2(g) + 6 C*", "steps": [{"step": "Co(acac)2(g) → Co(acac)2*", "values": "as above"}, {"step": "Co(acac)2* → Co(CH3C(O)CHC(CH2)O)(acac)* + H*", "values": "as above"}, {"step": "Co(CH3C(O)CHC(CH2)O)(acac)* → Co(acac)* + CH3C(O)CHC(CH2)O*", "values": "as above"}, {"step": "Co(acac)* → Co(CH3C(O)CHC(CH2)O)* + H*", "values": "as above"}, {"step": "Co(CH3C(O)CHC(CH2)O)* → Co* + CH3C(O)CHC(CH2)O*", "values": "as above"}, {"step": "CH3C(O)CHC(CH2)O* → CH2C(O)CHC(CH2)O* + H*", "times": "2", "values": "as above"}, {"step": "CH2C(O)CHC(CH2)O* → CH2C(O)CHC(CH)O* + H*", "times": "2", "values": "as above"}, {"step": "CH2C(O)CHC(CH)O* → CH2C(O)CHC(C)O* + H*", "times": "2", "values": "as above"}, {"step": "CH2C(O)CHC(C)O* → CC(O)CHCO* + CH2*", "times": "2", "values": "as above"}, {"step": "CC(O)CHCO* → OCCHCO* + C*", "times": "2", "values": "as above"}, {"step": "OCCHCO* → CHCO* + CO*", "times": "2", "values": "as above"}, {"step": "CHCO* → CO* + CH*", "times": "2", "values": "as above"}, {"step": "CO* → CO(g)", "times": "4", "rev-vdW-DF2": [1.79, 1.79, -2.8, 0.4, 2.6], "r²SCAN+rVV10": [1.69, 1.69, -1.8, 1.2, 3.3], "optB88-vdW": [1.71, 1.71, -2.0, 1.0, 3.2], "RPBE": [1.22, 1.22, 3.2, 5.3, 6.8], "log10_prefactor": 16.1}, {"step": "CH2* → CH* + H*", "times": "2", "values": "as above"}, {"step": "CH* → C* + H*", "times": "4", "values": "as above"}, {"step": "2 H* → H2*, with no saddle by assumption", "times": "7", "values": "as above"}, {"step": "H2* → H2(g)", "times": "7", "values": "as above"}, {"step": "Co* → Co(s)", "values": "as above"}]}, "by_thermodynamics": {"about": "Each reactant's most favourable overall reaction by itself or with the film, whatever its rate, among the calculated solids and this network's gases, by rev-vdW-DF2's free energy at 300 °C.", "Co(acac)2": {"reaction": "Co(acac)2(g) → Co(s) + 9/2 C(s) + 2 CO2(g) + 7/2 CH4(g)", "electronic energy, and free energy at 200, 300 and 400 °C with each gas at 1 bar, in eV": {"rev-vdW-DF2": [-2.98, -6.06, -6.64, -7.2], "r²SCAN+rVV10": [-2.51, -5.58, -6.16, -6.72], "optB88-vdW": [-2.88, -5.96, -6.53, -7.1], "RPBE": [-3.25, -6.33, -6.91, -7.47]}, "agreement": "The functionals agree on the sign at 300 °C, where they differ by up to 0.75 eV, or 11% of its mean size."}, "H2O": "none"}, "decomposition_in_the_gas": {"method": "Single points in Gaussian bases in our DFT code, on PBE0-D3(BJ) structures, for the single steps that a search with the learned potential OrbMol-v2 found likeliest. Saddles have transition-state theory's rates, and bonds that break without one a ceiling, from rejoining at every collision. The rates are for 10 Pa of the vapour in 100 Pa of N2, and are forward ones alone, so less is lost where the products rejoin. Surfaces, chains and routes of several steps aren't counted, and can be far faster. Against 5 measured rates of silanes' and aluminium alkyls' eliminations at high pressure, the rates were off by a mean factor of 18.1 in ωB97M-V, 19.8 in PBE0-D3(BJ) and 86.0 in r²SCAN-D4. As free-energy barriers, in ωB97M-V, 8 differences between them of over 0.2 eV (0.68 on average) were 29% off, and 100% had the right sign. So ωB97M-V missed our pass mark (tenfold, with differences under 50% off and 85% right in sign). No transition metal's rate was checked, nor the slowing at low pressure. These rates aren't in the simulation.", "Co(acac)2": {"fastest_at_400_°C": "Co(acac)2 → Co(acac)(CH3) + CH3C(O)CHCO", "log10 of a ceiling on the calculated channels' forward rate per second at 200, 300 and 400 °C": {"ωB97M-V": [-13.3, -8.4, -4.9], "PBE0-D3(BJ)": [-13.6, -8.6, -5.1], "r²SCAN-D4": [-11.6, -6.2, -3.0], "ωB97M(2)": [-12.9, -8.0, -4.6]}}, "H2O": {"fastest_at_400_°C": "H2O → OH + H", "log10 of a ceiling on the calculated channels' forward rate per second at 200, 300 and 400 °C": {"ωB97M-V": [-45.4, -36.0, -29.4], "PBE0-D3(BJ)": [-44.1, -35.0, -28.5], "r²SCAN-D4": [-44.1, -34.9, -28.5], "ωB97M(2)": [-45.7, -36.3, -29.6], "CCSD(T)": [-45.7, -36.3, -29.6]}}}}, "simulated_growth": {"about": "Simulated every 25 °C. Growth is the metal's atoms a nm² in the last cycle, and counts from 0.15. It's unlimited, as in chemical vapour deposition, if it's over 30 or if a dose of the precursor by itself still deposits over a quarter as much after 200 to 1,900 s of it, on the shared steps, which lack any traps or routes that this cycle's add. That deposit may then still be changing, by tenfold or more. What one reactant deposits otherwise is named at about that share, and etching is a net loss of the metal. Such rates assume an endless supply of gas. Self-limited growth needn't be saturated, since the cycle may clear the residues that stop a reactant by itself. A window is where growth is self-limited, the metal's share of the deposit is within 9 at.% of the film's, the precursor doesn't go on depositing with its residues, and no foreign solid is named. One is named only if it's favoured at the end of every dose (in unlimited growth, of the precursor's), among the elements and the incomplete set of compounds, nearly all binary, that were calculated. The face also has to hold over one atom a nm² of each of its foreign elements, even if only in whole ligands, so a solid may be favoured within a window too. Of several, the one that gains most for each of its atoms is named, though another may be more stable. Where the cycles swing, and no solid passes that test in all of them, one that passes it in over half of them is named. All four functionals put every checked deposition from a halide, a carbonyl or RuO4 too far uphill, by about half of its enthalpy's mean size, so a lack of growth, or etching, may be false even where they agree.", "doubt": "With no Hubbard U, rev-vdW-DF2 forms CoO from its elements with a static energy of -1.58 eV, 32% less in size than r²SCAN+rVV10's -2.33, so it may miss an oxide. The precursor's carbon has no sink in the model's main runs, so any that stays shuts the face, and limits the growth by assumption. A lack of deposition by the precursor alone, or a window's upper end, is therefore no sign that it's stable. In the other limit, if its carbon can also become graphite with no barrier, which may be too easy, the precursor alone first goes on depositing at 150 °C in rev-vdW-DF2. Only bare C atoms and chains become graphite, so any other fragments can jam the face, and delay that by over 100 K. Each functional takes free Co(acac)2 at its own lowest spin, with 1 unpaired electron in rev-vdW-DF2, but 3 in r²SCAN+rVV10. On the face they all began from rev-vdW-DF2's spin, so one that favours another may bind it too weakly, by up to several tenths of an eV. Near or below the simulated amounts of C*, DFT's layers rebuild the face or react, so their saturation is unsure, and a real face may go on reacting. Whether rev-vdW-DF2 has a window rests on which adsorbates are assumed to crowd each other.", "rev-vdW-DF2": {"outcomes": {"50 to 175 °C": "no growth of Co, with solid C favoured", "200 to 225 °C": "self-limited growth, with solid C favoured", "250 to 650 °C": "self-limited growth"}, "°C": [100, 150, 200, 250, 300, 350, 400], "Co in a cycle": [0, 0.011, 0.23, 2.4, 2.4, 2.5, 2.7], "Co from the precursor alone, with no sink for its carbon": [0, 0, 0, 0, 0, 0, 0], "Co from the precursor alone, if its residues can form solids, and its carbon graphite, with no barrier": [0, 0.22, 7.0, 100, 940, 5800, 26000], "C left in broken ligands by its first dose": [12, 12, 14, 14, 14, 14, 14], "at_175_°C_where_the_cycles_give_no_growth": {"left_on_each_nm2": {"C*": 12, "O*": 9.4, "CHCC*": 0.56, "CHC*": 0.18}, "most_limiting_step": "CH* + O* → HCO*, in the dose and purge of H2O. Its barrier on the bare face is 1.47 eV. Made ten times faster both ways, it raises the growth a few cycles later from 0.057 to 0.16, the most of 22 tried that pile up no residue. Over the last 20 of 200 more cycles the mean growth is 0.16 with that haste, and 0.057 without."}}, "r²SCAN+rVV10": {"outcomes": {"50 to 200 °C": "no growth of Co, with solid C favoured", "225 to 275 °C": "self-limited growth, with solid C favoured", "300 °C": "self-limited growth, with solid Co3O4 favoured", "325 to 650 °C": "self-limited growth"}, "°C": [100, 150, 200, 250, 300, 350, 400], "Co in a cycle": [0, 0, 0.04, 0.54, 1.7, 1.8, 1.7], "Co from the precursor alone, with no sink for its carbon": [0, 0, 0, 0, 0, 0, 0], "Co from the precursor alone, if its residues can form solids, and its carbon graphite, with no barrier": [0, 0.0071, 0.5, 5.6, 33, 21, 8.0], "C left in broken ligands by its first dose": [12, 12, 13, 12, 12, 11, 9.0], "at_200_°C_where_the_cycles_give_no_growth": {"left_on_each_nm2": {"O*": 7.0, "CHCC*": 1.8, "C2H2*": 1.3, "CHC*": 1.2}, "most_limiting_step": "H2* → H2(g), in the dose and purge of H2O. Its barrier on the bare face is 0.34 eV. Made ten times faster both ways, it raises the growth a few cycles later from 0.04 to 0.094, the most of 22 tried that pile up no residue. Over the last 20 of 200 more cycles the mean growth is 0.093 with that haste, and 0.04 without."}}, "optB88-vdW": {"outcomes": {"50 to 175 °C": "no growth of Co, with solid C favoured", "200 to 250 °C": "self-limited growth, with solid C favoured", "275 to 650 °C": "self-limited growth"}, "°C": [100, 150, 200, 250, 300, 350, 400], "Co in a cycle": [0, 0.0058, 0.16, 2.2, 2.4, 2.5, 2.6], "Co from the precursor alone, with no sink for its carbon": [0, 0, 0, 0, 0, 0, 0], "Co from the precursor alone, if its residues can form solids, and its carbon graphite, with no barrier": [0.017, 0.68, 18, 220, 1300, 1200, 58], "C left in broken ligands by its first dose": [11, 11, 14, 14, 13, 13, 14], "at_175_°C_where_the_cycles_give_no_growth": {"left_on_each_nm2": {"C*": 11, "O*": 9.4, "CHCC*": 0.99, "CHC*": 0.2}, "most_limiting_step": "OH* → H* + O*, in the dose and purge of H2O. Its barrier on the bare face is 1.06 eV. Made ten times faster both ways, it raises the growth a few cycles later from 0.034 to 0.12, the most of 27 tried that pile up no residue. Over the last 20 of 200 more cycles the mean growth is 0.12 with that haste, and 0.034 without."}}, "RPBE": {"outcomes": {"50 to 300 °C": "no growth of Co", "325 to 500 °C": "no growth of Co, with solid Co3O4 favoured", "525 to 650 °C": "no growth of Co"}, "°C": [100, 150, 200, 250, 300, 350, 400], "Co in a cycle": [0, 0, 0, 0, 0, 0, 0], "Co from the precursor alone, with no sink for its carbon": [0, 0, 0, 0, 0, 0, 0], "Co from the precursor alone, if its residues can form solids, and its carbon graphite, with no barrier": [0, 0, 0, 0, 0, 0, 0], "C left in broken ligands by its first dose": [0, 0, 0, 0, 0, 0, 0], "at_400_°C_where_the_cycles_give_no_growth": {"left_on_each_nm2": {"O*": 9.4}}}, "rev-vdW-DF2, if every adsorbate crowds every other": {"50 to 275 °C": "no growth of Co, with solid C favoured", "300 to 375 °C": "no growth of Co, with solid Co3O4 favoured", "400 to 500 °C": "no growth of Co, with solid C favoured", "525 to 550 °C": "self-limited growth, with solid C favoured", "575 to 650 °C": "no growth of Co, with solid Co3O4 favoured"}}, "one_simulated_cycle": {"about": "Cycle 3 of rev-vdW-DF2's simulation at 325 °C, on each nm². Only the largest amounts are given.", "doses": [{"dose": "Co(acac)2", "gases_given_off_less_taken_up": {"H2(g)": 17, "CO2(g)": 6.4, "CO(g)": 4.0, "Co(acac)2(g)": -2.5, "H2O(g)": 0.068}, "left_after_its_purge": {"C*": 14, "O*": 4.7}}, {"dose": "H2O", "gases_given_off_less_taken_up": {"H2(g)": 35, "H2O(g)": -35, "CO2(g)": 14, "CO(g)": 0.32}, "left_after_its_purge": {"O*": 12}}]}, "simulated_window_up_to_400_°C": {"rev-vdW-DF2": "250 to 400 °C", "r²SCAN+rVV10": "325 to 400 °C", "optB88-vdW": "275 to 400 °C", "RPBE": "none", "agreement": "The functionals disagree on whether there is one.", "rev-vdW-DF2, if every adsorbate crowds every other": "none", "what the precursor's own deposition leaves of each window if its carbon can also become graphite with no barrier": {"rev-vdW-DF2": "none", "r²SCAN+rVV10": "none", "optB88-vdW": "none"}, "caveat": "Within rev-vdW-DF2's window, a long dose of the precursor by itself favours solid C. It might go on decomposing on that solid, which the model can't show, so a real window may end far lower.", "solids_within_a_cycle": "At 325 °C rev-vdW-DF2 favours solid C after Co(acac)2, by 0.84 eV an atom; and Co3O4 after H2O, by 0.27 eV an atom. The model keeps such atoms on top, for another dose to remove, so a real film may be less pure, or that solid.", "self-limited growth, without the window's other conditions": {"rev-vdW-DF2": "200 to 400 °C", "r²SCAN+rVV10": "225 to 400 °C", "optB88-vdW": "200 to 400 °C", "RPBE": "none"}}}